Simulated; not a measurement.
{"material": "amorphous Be₀.₅Lu₀.₅O₀.₇₆N₀.₃₃ on Si", "family": "amorphous insulators on silicon, germanium and other cubic channels", "design": {"channel": "Si", "host": "Be", "guest": "Lu", "share": 0.5, "nitrogen": 0.3}, "what": "one cell of amorphous Be₀.₅Lu₀.₅O₀.₇₆N₀.₃₃", "formula": "Be29Lu29N19O44", "method": "Quenched from the melt with the learned potential PET-MAD, which also gave the vibrations, and relaxed with its cell in r²SCAN (our DFT code). The gap with vibrations is from one snapshot, so its difference from the gap at rest is noisy. A gap is at Γ. It passes over one filled level for every 20 anions, and up to as many empty ones that are spread over fewer than ten atoms. The optical permittivity is from r²SCAN in VASP.", "check_against_measurements": {"summary": "This method failed its check, against internal photoemission from one group on 12 channels and photoemission from seven groups on silicon. Between channels, a change in the insulator's conduction edge over the channel's valence edge was 0.68 eV off (root mean square), where 0.5 was allowed and predicting no change gives 0.70. A change of insulator was 0.69 eV off for electrons, against 0.64, and 0.87 for holes, against 0.92. Without silica, both were about twice as far off as predicting no change. Against internal photoemission, the conduction edges of insulators other than silica lay 0.5 eV too low on silicon, on average, and 0.5 eV too high on germanium. Barriers for holes were 0.7 eV too high on average, and Al₂O₃'s and HfO₂'s on silicon 0.9 to 2.3 eV too high. Nine of the alloy channels weren't compared, SiGe among them. The channel's gap, which the barrier for electrons subtracts, is unchecked, as are the density, the permittivity and the bonds.", "properties": {}}, "caveats": ["By our own rule, a cell is partly crystallised if its cations' strongest Bragg peak is over half a perfect crystal's. Glassy ones have 0.15 to 0.4 of it, and some lie between.", "The hybrid's gaps of these glasses can miss those of real films by about 2 eV either way. Silica's is 9.9 eV against a measured 8.9 (Afanas'ev and Stesmans, 2000)."], "quench_ps": 14.4, "partly_crystallised": false, "density_g_cm3": 7.583, "optical_permittivity_zz": 4.108, "gap_ev": {"r2scan": 3.056, "hse06": 3.895, "dielectric_dependent_pbe0": 4.567, "dielectric_dependent_pbe0_with_vibrations": 4.408}, "cations": {"Be": {"anions_around": 3.483, "median_bond_angstrom": 1.651}, "Lu": {"anions_around": 6.586, "median_bond_angstrom": 2.299}}, "largest_force_left_ev_angstrom": 0.022, "structure_from_learned_potential": {"lattice_angstrom": [[11.161, 0.0, 0.0], [0.0, 11.161, 0.0], [0.0, 0.0, 11.161]], "sites_fractional": [["O", 0.8723, 0.7092, 0.1414], ["Lu", 0.8214, 0.5891, 0.7838], ["O", 0.703, 0.9125, 0.3616], ["Lu", 0.7713, 0.9197, 0.9475], ["Lu", 0.1509, 0.76, 0.414], ["Be", 0.965, 0.3622, 0.1741], ["Be", 0.6799, 0.9792, 0.2366], ["O", 0.4475, 0.1427, 0.7242], ["O", 0.6819, 0.2155, 0.7584], ["N", 0.8299, 0.5864, 0.3509], ["Be", 0.6863, 0.5938, 0.2783], ["Be", 0.5938, 0.3919, 0.89], ["Lu", 0.2507, 0.059, 0.9005], ["Lu", 0.9041, 0.8893, 0.2293], ["Lu", 0.4584, 0.6724, 0.5017], ["O", 0.7244, 0.32, 0.371], ["Be", 0.1016, 0.3007, 0.3688], ["N", 0.2189, 0.4319, 0.6797], ["Be", 0.3137, 0.5582, 0.0112], ["Lu", 0.8727, 0.2026, 0.376], ["O", 0.8551, 0.2788, 0.6177], ["Be", 0.0564, 0.4886, 0.9094], ["Be", 0.9102, 0.6128, 0.2328], ["Lu", 0.7494, 0.744, 0.4499], ["Be", 0.898, 0.9357, 0.5039], ["O", 0.8146, 0.0781, 0.236], ["Be", 0.5267, 0.5988, 0.8321], ["Lu", 0.1964, 0.533, 0.2182], ["N", 0.4997, 0.4517, 0.7885], ["O", 0.6403, 0.9583, 0.7938], ["Lu", 0.681, 0.2201, 0.1318], ["O", 0.2192, 0.3783, 0.3422], ["Be", 0.7319, 0.7347, 0.1331], ["N", 0.6542, 0.6084, 0.1302], ["O", 0.2013, 0.5036, 0.9205], ["O", 0.4114, 0.0833, 0.999], ["O", 0.2279, 0.9867, 0.5474], ["Be", 0.9819, 0.5012, 0.3582], ["N", 0.0827, 0.1628, 0.6766], ["O", 0.9481, 0.9212, 0.0367], ["N", 0.751, 0.1069, 0.9881], ["O", 0.5672, 0.0694, 0.2298], ["Be", 0.2178, 0.7867, 0.1327], ["Be", 0.5856, 0.6334, 0.9986], ["Lu", 0.388, 0.0008, 0.1702], ["Lu", 0.2605, 0.4961, 0.4927], ["O", 0.2411, 0.6668, 0.0809], ["Lu", 0.9433, 0.1239, 0.084], ["O", 0.4361, 0.8234, 0.1331], ["O", 0.9483, 0.8501, 0.4101], ["O", 0.0686, 0.5901, 0.4435], ["O", 0.3764, 0.0089, 0.3703], ["Be", 0.5404, 0.4644, 0.6498], ["O", 0.7445, 0.4284, 0.8742], ["Lu", 0.0419, 0.3618, 0.6472], ["Be", 0.4919, 0.1044, 0.359], ["Lu", 0.363, 0.8018, 0.9478], ["N", 0.9983, 0.4998, 0.2068], ["N", 0.2548, 0.2603, 0.8787], ["O", 0.9854, 0.3713, 0.4331], ["O", 0.8941, 0.0745, 0.5173], ["Lu", 0.459, 0.65, 0.206], ["O", 0.1146, 0.8113, 0.2256], ["Be", 0.2937, 0.2506, 0.3179], ["Be", 0.9326, 0.8349, 0.7], ["O", 0.4758, 0.6867, 0.7158], ["O", 0.8699, 0.7826, 0.8167], ["O", 0.0512, 0.1222, 0.9152], ["N", 0.1683, 0.1651, 0.4127], ["O", 0.266, 0.6933, 0.5835], ["O", 0.2612, 0.1806, 0.1911], ["Lu", 0.1914, 0.8418, 0.6874], ["O", 0.3381, 0.9297, 0.7825], ["N", 0.4457, 0.4671, 0.5395], ["N", 0.3054, 0.6439, 0.3469], ["Be", 0.2573, 0.0517, 0.4228], ["Be", 0.1341, 0.1459, 0.2567], ["Lu", 0.5669, 0.1263, 0.8866], ["O", 0.5545, 0.8589, 0.5464], ["Be", 0.1033, 0.2317, 0.8414], ["N", 0.5779, 0.0952, 0.4933], ["O", 0.7158, 0.8749, 0.1325], ["N", 0.8581, 0.3165, 0.086], ["O", 0.8191, 0.8806, 0.6081], ["Lu", 0.8009, 0.4644, 0.5002], ["Be", 0.7286, 0.3034, 0.6699], ["Be", 0.9373, 0.1496, 0.6377], ["O", 0.3419, 0.4645, 0.1197], ["Lu", 0.6413, 0.7795, 0.7184], ["Be", 0.013, 0.0575, 0.7877], ["Be", 0.1201, 0.9335, 0.1424], ["Be", 0.0093, 0.6258, 0.5704], ["O", 0.6577, 0.398, 0.607], ["O", 0.9608, 0.5861, 0.9296], ["N", 0.2211, 0.9116, 0.0457], ["Lu", 0.8404, 0.2572, 0.8793], ["Be", 0.1869, 0.3882, 0.84], ["O", 0.205, 0.7323, 0.8409], ["N", 0.0293, 0.3609, 0.8423], ["Be", 0.1462, 0.116, 0.5556], ["N", 0.6619, 0.6676, 0.8802], ["N", 0.5901, 0.6551, 0.3622], ["Lu", 0.4263, 0.0031, 0.6063], ["Lu", 0.5547, 0.3077, 0.459], ["O", 0.4316, 0.2373, 0.3401], ["Be", 0.6088, 0.9559, 0.452], ["Lu", 0.7238, 0.0565, 0.647], ["O", 0.0619, 0.0332, 0.2113], ["O", 0.726, 0.6397, 0.6111], ["Lu", 0.0339, 0.7763, 0.9324], ["Lu", 0.365, 0.2878, 0.0478], ["O", 0.0443, 0.9196, 0.7798], ["O", 0.8796, 0.0892, 0.756], ["Lu", 0.8144, 0.5077, 0.0467], ["Lu", 0.3725, 0.3136, 0.7265], ["Lu", 0.3096, 0.5879, 0.7626], ["O", 0.0256, 0.7526, 0.6186], ["O", 0.0269, 0.2519, 0.2439], ["O", 0.9355, 0.5271, 0.631], ["N", 0.4393, 0.622, 0.957], ["N", 0.558, 0.2958, 0.9964]]}, "structure_after_r2scan": {"lattice_angstrom": [[10.957, 0.127, -0.176], [0.127, 11.274, -0.102], [-0.176, -0.102, 11.182]], "sites_fractional": [["O", 0.8728, 0.7166, 0.1645], ["Lu", 0.8283, 0.59, 0.7888], ["O", 0.7051, 0.9106, 0.3591], ["Lu", 0.7779, 0.9147, 0.9518], ["Lu", 0.1552, 0.7581, 0.4095], ["Be", 0.9594, 0.3595, 0.1805], ["Be", 0.6791, 0.9793, 0.2346], ["O", 0.4437, 0.1408, 0.7162], ["O", 0.6797, 0.2176, 0.7565], ["N", 0.83, 0.5824, 0.3601], ["Be", 0.6897, 0.5923, 0.2817], ["Be", 0.5968, 0.3956, 0.8912], ["Lu", 0.2469, 0.0605, 0.8858], ["Lu", 0.9107, 0.8937, 0.2399], ["Lu", 0.4576, 0.6626, 0.4994], ["O", 0.7188, 0.3207, 0.3681], ["Be", 0.101, 0.2998, 0.3672], ["N", 0.2202, 0.423, 0.6786], ["Be", 0.308, 0.5704, 0.0052], ["Lu", 0.8698, 0.2024, 0.383], ["O", 0.8516, 0.2708, 0.6047], ["Be", 0.0614, 0.4969, 0.9103], ["Be", 0.906, 0.6132, 0.2449], ["Lu", 0.7476, 0.7433, 0.4537], ["Be", 0.8986, 0.9292, 0.508], ["O", 0.8132, 0.078, 0.2388], ["Be", 0.5302, 0.6057, 0.8365], ["Lu", 0.1897, 0.5378, 0.2106], ["N", 0.5004, 0.4604, 0.7931], ["O", 0.6437, 0.9581, 0.7964], ["Lu", 0.6799, 0.2209, 0.1329], ["O", 0.2167, 0.3759, 0.3333], ["Be", 0.7332, 0.7384, 0.1398], ["N", 0.6599, 0.6101, 0.133], ["O", 0.206, 0.512, 0.9072], ["O", 0.4155, 0.0654, 0.9898], ["O", 0.2184, 0.9685, 0.5234], ["Be", 0.9793, 0.5004, 0.3653], ["N", 0.0835, 0.1463, 0.6653], ["O", 0.9605, 0.9174, 0.0475], ["N", 0.7543, 0.1047, 0.9889], ["O", 0.5624, 0.067, 0.2247], ["Be", 0.2414, 0.7932, 0.1337], ["Be", 0.5899, 0.6399, 0.0025], ["Lu", 0.3758, 0.0044, 0.1648], ["Lu", 0.2535, 0.4888, 0.4886], ["O", 0.2172, 0.6695, 0.0708], ["Lu", 0.9423, 0.1237, 0.0899], ["O", 0.3914, 0.8154, 0.1528], ["O", 0.9554, 0.8434, 0.4169], ["O", 0.0676, 0.5903, 0.4483], ["O", 0.3785, 0.0141, 0.3664], ["Be", 0.5402, 0.4644, 0.655], ["O", 0.7469, 0.4306, 0.8779], ["Lu", 0.0427, 0.3471, 0.6491], ["Be", 0.4935, 0.1064, 0.3521], ["Lu", 0.3685, 0.8134, 0.9345], ["N", 0.9894, 0.4971, 0.2107], ["N", 0.2563, 0.2681, 0.8894], ["O", 0.9899, 0.3707, 0.4372], ["O", 0.8898, 0.0655, 0.5127], ["Lu", 0.457, 0.6425, 0.2038], ["O", 0.1286, 0.8181, 0.2257], ["Be", 0.2932, 0.2511, 0.3127], ["Be", 0.9304, 0.8308, 0.707], ["O", 0.4769, 0.6896, 0.7176], ["O", 0.871, 0.7846, 0.822], ["O", 0.0477, 0.1348, 0.921], ["N", 0.1711, 0.1653, 0.41], ["O", 0.2638, 0.6912, 0.5794], ["O", 0.2581, 0.1795, 0.1858], ["Lu", 0.1864, 0.8443, 0.6787], ["O", 0.3389, 0.9334, 0.7657], ["N", 0.4436, 0.4676, 0.5432], ["N", 0.3057, 0.633, 0.3455], ["Be", 0.2522, 0.0442, 0.4106], ["Be", 0.1338, 0.1445, 0.2561], ["Lu", 0.5677, 0.123, 0.8844], ["O", 0.5597, 0.8643, 0.5441], ["Be", 0.1064, 0.2543, 0.8928], ["N", 0.5791, 0.0974, 0.4876], ["O", 0.7109, 0.8763, 0.129], ["N", 0.8535, 0.3155, 0.0871], ["O", 0.8209, 0.879, 0.6111], ["Lu", 0.7977, 0.4655, 0.5061], ["Be", 0.7296, 0.2985, 0.6669], ["Be", 0.9357, 0.1405, 0.6303], ["O", 0.3408, 0.4728, 0.1136], ["Lu", 0.643, 0.7804, 0.7217], ["Be", 0.0166, 0.0643, 0.782], ["Be", 0.1069, 0.9305, 0.124], ["Be", 0.0113, 0.6203, 0.5764], ["O", 0.6579, 0.3985, 0.6124], ["O", 0.9662, 0.5925, 0.939], ["N", 0.214, 0.9142, 0.0279], ["Lu", 0.8406, 0.2556, 0.8824], ["Be", 0.1883, 0.395, 0.8299], ["O", 0.2185, 0.738, 0.8319], ["N", 0.0293, 0.3685, 0.8478], ["Be", 0.141, 0.1057, 0.5429], ["N", 0.6655, 0.6712, 0.8852], ["N", 0.5889, 0.6536, 0.3621], ["Lu", 0.4206, 0.0022, 0.5931], ["Lu", 0.5542, 0.3039, 0.4612], ["O", 0.4343, 0.2414, 0.3299], ["Be", 0.6095, 0.9571, 0.4474], ["Lu", 0.7197, 0.0529, 0.647], ["O", 0.0682, 0.0313, 0.2125], ["O", 0.7264, 0.6397, 0.613], ["Lu", 0.0589, 0.7773, 0.9371], ["Lu", 0.3671, 0.2933, 0.0559], ["O", 0.0488, 0.9252, 0.7863], ["O", 0.8799, 0.0944, 0.7517], ["Lu", 0.8219, 0.509, 0.05], ["Lu", 0.3797, 0.3139, 0.7391], ["Lu", 0.314, 0.5883, 0.7527], ["O", 0.0201, 0.7427, 0.6351], ["O", 0.0218, 0.249, 0.2468], ["O", 0.9397, 0.52, 0.635], ["N", 0.4406, 0.6338, 0.9631], ["N", 0.5546, 0.2951, 0.9906]]}, "run_times": ["r²SCAN and HSE06 on the channel's crystal in our DFT code (8 atoms): 26 s on 16 vCPUs (Intel Xeon).", "melt, quench and vibrations of the glass with PET-MAD, 6 runs (121 atoms): 2,492 to 4,053 s each on 4 vCPUs (AMD EPYC).", "r²SCAN relaxation of the glass in our DFT code, 6 runs (121 atoms): 238 to 1,007 s each on 16 vCPUs (AMD EPYC, Intel Xeon).", "levels of the glass in our DFT code, once with HSE06 and twice with dielectric-dependent PBE0, 6 runs (121 atoms): 530 to 794 s each on 16 vCPUs (AMD EPYC, Intel Xeon).", "melt and quench of the insulator on the channel with PET-MAD, 10 runs (240 atoms): 681 to 1,576 s each on 16 vCPUs (AMD EPYC, Intel Xeon).", "r²SCAN relaxation of the stack in our DFT code, 10 runs (240 atoms): 135 to 484 s each on 16 vCPUs (AMD EPYC, Intel Xeon)."]}